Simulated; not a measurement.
{"formula": "Sr2ZnWO6", "space_group": "P2_1/c", "property": "point defect", "of": {"defect": "O vacancy", "site": ["O", "4e", 0.3125, 0.2373, 0.0279]}, "method": {"name": "HSE06 supercell at one k-point, with the atoms held where r²SCAN left them after a search in PBEsol, and corrected for its size", "program": "VASP 6.6.1, with our DFT code for the band gap and the permittivities, and pydefect 0.10.1 for the correction", "known_error": "Seven anion vacancies' levels were 0.5 eV from measured ones on average."}, "notes": ["The remaining notes are on the crystal's structure and ground state.", "In a wide-gap oxide of Ti, V, Nb, Ta, Mo or W, the gap in r²SCAN is typically 0 to 15% below the measured edge of absorption, by our tests.", "With spin–orbit coupling a gap in r²SCAN is usually too narrow, so it needn't be nearer the real one than the gap without."], "caution": "Some of these results are doubtful; see the notes after them.", "values": {"host_band_gap_eV": 4.58, "stable_charges": [2, 0, -1], "further_charges_may_be_stable": true, "transition_levels": [{"charges": "+2/0", "above_valence_band_eV": 3.54, "below_conduction_band_eV": 1.04}, {"charges": "0/-1", "above_valence_band_eV": 3.79, "below_conduction_band_eV": 0.79}]}, "structure": {"cell": {"a": 5.627, "b": 5.607, "c": 9.713, "beta": 125.35}, "sites": [["Sr", "4e", 0.2524, 0.017, 0.7495], ["Zn", "2a", 0, 0, 0], ["W", "2d", 0.5, 0, 0.5], ["O", "4e", 0.2077, 0.0063, 0.2609], ["O", "4e", 0.2666, 0.7173, 0.0273], ["O", "4e", 0.3125, 0.2373, 0.0279]], "relaxed_in": "r²SCAN", "starting_structure": "a measured one from the Crystallography Open Database"}, "ground_state": {"method": "r²SCAN", "program": "our DFT code", "energy_above_hull_meV_per_atom": 0, "magnetic_order": "none"}, "notes_on_the_results": {"notes": ["The perfect crystal gains by a distortion that a defect or a carrier set off in another calculation, so it is probably unstable at 0 K, and these numbers are for the undistorted form.", "Charges from +2 to −2 were calculated, in a supercell of 80 atoms whose images lie 11.2 Å apart. There, at one mean-value k-point, away from Γ, VASP relaxed 14 defect structures with PBEsol, and then, with r²SCAN, the best at each charge that the defect held. A relaxation stops, often at its first step in the second functional, once it is predicted to gain under 4 meV more in the first or 8 meV in the second, and that gain is counted. One that runs out of steps may have up to 50 meV left. The size correction (after Kumagai and Oba) uses a static permittivity of 25 to 32 by axis. Of three sites it is on the one that is lowest at a charge of +2, by 0.02 and 0.03 eV in PBEsol. Its other charges were started only there, and on another site its levels may differ.", "VASP then ran HSE06 on five of the defect's structures and on the perfect cell, with the atoms held. Those are the states that were stable in r²SCAN or might become so, and the hybrid hasn't tested any other charge. The valence-band top is the perfect cell's highest level, moved by r²SCAN's step from its k-point to the true top, and the gap of 4.6 eV is HSE06's by our DFT code. These values leave out spin–orbit coupling, which narrows the ground state's gap by 0.10 eV.", "As the Fermi level rises through the gap, the defect's charge goes from +2 to 0, then −1. (+2/0) lies 3.54 eV above the valence-band top and 1.04 eV below the conduction-band bottom. It takes more than one electron at once, but there the charge +1 lies 0.03 eV higher, so near that a negative U isn't shown. (0/−1) lies 3.79 eV above the valence-band top and 0.79 eV below the conduction-band bottom.", "Counting from the valence-band top, the study from r²SCAN's energies, in the same gap, has (+2/0) at 3.55 eV; (0/−1) at 3.96 eV.", "At a charge of +2, its nearest W (at first 1.92 Å away) moves about 0.2 Å outwards, and its nearest Zn (at first 2.09 Å away) moves about 0.15 Å outwards. At a charge of 0, its nearest W (at first 1.92 Å away) moves by under 0.05 Å on average, and its nearest Zn (at first 2.09 Å away) moves about 0.75 Å inwards. At a charge of −1, with one unpaired electron and 79% of the atoms' spin on one W, its nearest W (at first 1.92 Å away) moves about 0.1 Å inwards, and its nearest Zn (at first 2.09 Å away) moves about 0.8 Å inwards.", "At a charge of −2, HSE06 leaves a force of 0.9 eV/Å, net of any in the perfect cell, on an atom of a localised state that misses being stable by 0.43 eV, so that state might gain up to some tenths of an eV by relaxing.", "In the study in r²SCAN, the last electron at a charge of −1 is bound hardly more deeply, if at all, than one that traps itself in the perfect crystal, which gains 0.57 eV with its self-interaction avoided. So it may belong or pass to the host, and that charge may not be stable. In such a compound of W, HSE06's gap may be too wide as well as too narrow, and the levels' depths err with it."]}, "run_times": {"this_property": ["Our DFT code, r²SCAN single point (20 atoms, 36 k-points): 8 s on 4 vCPUs (AMD EPYC 9R45).", "Our DFT code, HSE06 single point with band energies (20 atoms, 24 k-points, bands at 6 k-points): 1.9 min on 16 vCPUs (AMD EPYC).", "Our DFT code, r²SCAN single point with band energies (20 atoms, 80 k-points, bands at 4 k-points): 14 s on 4 vCPUs (AMD EPYC).", "Our DFT code, r²SCAN DFPT Γ-point phonons, permittivity and Born charges with their ground state (20 atoms, 36 k-points, further k-points of its own for the field's response): 29 s on 16 vCPUs (AMD EPYC).", "pydefect, finite-size charge corrections, 19 runs: 2 to 3 s each on 4 vCPUs (AMD EPYC), summing to 50 s.", "Its runs, timed or not, include those on the perfect crystal, and the semilocal search for the defect's structures."]}}